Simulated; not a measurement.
{"formula": "CsSbSe2", "space_group": "P2_1/c", "property": "relaxed structure and ground state", "method": {"name": "r²SCAN+D3", "program": "dft", "in_general": "The crystal is relaxed with density functional theory in a plane-wave PAW code, using r²SCAN+D3, with spin. That is r²SCAN, a meta-GGA functional, with the D3(BJ) correction for dispersion forces. DFT starts from a learned potential's guess (PET-MAD or PET-OMat) where that lies near the starting structure, and from the starting structure too where the guess goes far. A few collinear magnetic orders are tried wherever a moment survives, and the relaxation keeps the starting symmetry unless such an order lowers it. All this is at 0 K, for perfectly ordered crystals, without zero-point energy, spin–orbit coupling or a Hubbard U. D3 adds an attraction between pairs of atoms, whose strength goes by their elements and their numbers of neighbours. It is used with Becke–Johnson damping and without its three-body term. D4 has one, but its pair terms differ too, since they depend on charges and have other fitted numbers. In the binding between layers, chains or molecules, that difference outweighed the triples in about half of 38 crystals that we compared. For some elements the pairs' strength can change abruptly with the number of neighbours, which put steps of up to 75 meV per atom in the energies of their measured crystals as we scaled the cells. Such steps turned up with Cr, Mn, Fe, Co, Ni, Ge, Mo, Tc, Ru, Pd, In, Sn, W, Re, Tl and Pb, though seldom with some of them."}, "structure": {"cell": {"a": 7.633, "b": 10.2, "c": 7.47, "beta": 102.56}, "sites": [["Cs", "4e", 0.1633, 0.5623, 0.2877], ["Sb", "4e", 0.4096, 0.168, 0.3667], ["Se", "4e", 0.1757, 0.2476, 0.5448], ["Se", "4e", 0.3223, 0.5706, 0.7975]], "relaxed_in": "r²SCAN+D3", "starting_structure": "a measured one from the Crystallography Open Database", "before_relaxation": {"space_group": "P2_1/c", "cell": {"a": 15.47, "b": 10.161, "c": 7.422, "beta": 102.07}, "sites": [["Cs", "4e", 0.1638, 0.061, 0.2057], ["Cs", "4e", 0.3268, 0.5705, 0.2808], ["Sb", "4e", 0.0443, 0.6689, 0.1373], ["Sb", "4e", 0.4498, 0.1643, 0.3532], ["Se", "4e", 0.0854, 0.0627, 0.7108], ["Se", "4e", 0.1523, 0.7426, 0.9416], ["Se", "4e", 0.3315, 0.2482, 0.0303], ["Se", "4e", 0.4061, 0.5771, 0.8084]]}}, "values": {"volume_Å3_per_atom": 35.48, "density_g_per_cm3": 4.83, "formation_energy_eV_per_atom": -0.843, "band_gap_eV": 1.57, "least_direct_gap_eV": 1.81, "magnetic_order": "none"}, "measured": ["Measured at an unlisted temperature: a = 15.470 Å, b = 10.161 Å, c = 7.422 Å and β = 77.93° (Doklady Akademii Nauk SSSR 252, 872, 1980; COD 1540205). The relaxed volume is 0.5% smaller. The relaxed crystal is more symmetric than the measured one: its cell's shape differs by strains of up to 1.4%, and its atoms are displaced by up to 0.17 Å. The measured crystal has twice as many atoms in its primitive cell."], "notes_on_the_results": {"notes": ["Relaxed CsSbSe₂: space group P2_1/c, 16 atoms in the primitive cell, 35.48 Å³ per atom, 4.83 g/cm³", "The crystal began in space group P2_1/c with 32 atoms in the primitive cell, and ended within 0.03 Å of this higher symmetry.", "Neighbours: Cs has 9 Se at 3.66 to 4.33 Å and 1 Sb at 3.84 Å. Sb has 4 Se at 2.55 to 3.04 Å [SbSe₄, with angles of 87 to 177°]. Se1 has 2 Sb at 2.58 and 2.80 Å (99° apart) and 4 Cs (2 at 3.66, 1 at 3.69 and 1 at 3.73 Å). Se2 has 2 Sb at 2.55 and 3.04 Å (93° apart) and 5 Cs at 3.74 to 4.33 Å.", "DFT ends in this structure both from the starting structure and from a learned potential's guess.", "Formation energy: −0.843 eV per atom, from bcc Cs (space group Im-3m), rhombohedral Sb (space group R-3m) and trigonal Se (space group P3_121).", "Magnetism: no moments survive from a start with parallel spins.", "Band gap (r²SCAN+D3): 1.57 eV, indirect, from a point near k = (0.01, 0, 0.37) to the zone-boundary point k = (0.5, 0, 0). The least direct gap is 1.81 eV, at the zone-boundary point k = (0.5, 0, 0). Here k is in the reciprocal axes of the conventional cell."]}, "run_times": {"this_calculation": ["The learned potential PET-MAD, first guess at the structure, which DFT may not use (32 atoms): 12 s on 4 vCPUs (AMD EPYC).", "r²SCAN+D3 single point, 2 runs (32 atoms, 12 k-points, spin-polarised): 26 to 29 s each on 16 vCPUs (Intel Xeon).", "r²SCAN+D3 single point (16 atoms, 16 k-points, spin-polarised): 15 s on 4 vCPUs (AMD EPYC).", "r²SCAN+D3 relaxation, 6 runs: from 10 s (16 atoms, 16 k-points, 8 steps) to 36 s (32 atoms, 36 k-points, 2 steps) on 16 vCPUs, summing to 2.3 min.", "r²SCAN+D3 single point with band energies, 2 runs (16 atoms, 16 k-points): 8 s (bands at 28 k-points) and 69 s (bands at 71 k-points) on 16 vCPUs.", "s-dftd3, D3 dispersion energies at several volumes (16 atoms): 2 s on 4 vCPUs (AMD EPYC).", "Together these used 74 vCPU-minutes."]}}